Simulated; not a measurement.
{"formula": "Ac3CuGa2O9", "space_group": "P-3m1", "property": "band gap", "method": {"name": "HSE06, without phonons or spin–orbit coupling, but for the values that name the coupling", "program": "dft", "known_error": "In our tests on nine magnetic oxides of copper, HSE06's gap was always wider than the measured one, by 1.4 eV on average."}, "notes": ["Whether the gap is direct is judged in the zone of the magnetic cell, which is twice as large as the crystal's primitive cell and folds its bands.", "That is with the moments along c, and is only an estimate, since a magnet's band edges may be other states in the two methods.", "The remaining notes are on the crystal's structure and ground state.", "r²SCAN can choose the wrong magnetic order, or give one to a crystal that really has none."], "caution": "The crystal's structure or ground state is in some doubt; see the notes after the results.", "structure": {"cell": {"a": 5.569, "c": 6.824}, "sites": [["Cu", "1a", 0, 0, 0], ["Ga", "2d", "1/3", "2/3", 0.3362], ["Ac", "1b", 0, 0, 0.5], ["Ac", "2d", "1/3", "2/3", 0.8385], ["O", "3f", 0.5, 0, 0.5], ["O", "6i", 0.1675, 0.8325, 0.1672]], "relaxed_in": "r²SCAN", "starting_structure": "a calculated one from the Alexandria database"}, "values": {"band_gap_eV": 1.96, "gap_type": "indirect", "least_direct_gap_eV": 2.33, "band_gap_with_spin_orbit_eV": 1.96}, "ground_state": {"method": "r²SCAN", "program": "dft", "energy_above_hull_meV_per_atom": 26, "band_gap_eV": 0.63, "band_gap_with_spin_orbit_eV": 0.62, "magnetic_order": "antiferromagnetic"}, "notes_on_the_results": {"notes": ["Spin–orbit coupling doesn't change the gap in r²SCAN on this structure, and so is taken not to change HSE06's.", "The remaining notes are on the crystal's structure and ground state.", "A non-collinear magnetic order, of which none was calculated, is likely to be lower."]}, "run_times": {"this_property": ["HSE06 single point with band energies (30 atoms, 12 k-points, bands at 3 k-points, spin-polarised): 95 s on 32 vCPUs (Intel Xeon)."]}}